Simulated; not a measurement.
{"formula": "K2LiScCl6", "space_group": "P2_1/c", "property": "refractive index and optical absorption", "method": {"name": "r²SCAN+rVV10 by independent particles, moved to HSE06's gap, without excitons, local fields, phonons or spin–orbit coupling", "program": "dft", "known_error": "In our tests on 54 crystals with direct gaps over 1.2 eV, it missed the refractive index measured below the gap by 3% on average, while Abbe numbers were about a quarter too high, and absorption near the edge was often only half the measured."}, "notes": ["The onsets rest on HSE06's gap, which is too narrow in such halides, and leave out excitons, which lower a real edge and so take back part of that error. In our tests on five, that gap lay from 1.5 eV under the measured edge of absorption to 0.3 above it.", "The remaining notes are on the crystal's structure and ground state.", "The gap of a halide in r²SCAN+rVV10 is typically 25 to 35% too narrow, by our tests."], "caution": "The crystal's structure or ground state is in some doubt; see the notes after the results.", "values": {"refractive_index_at_long_wavelengths": 1.72, "electronic_permittivity": 2.95, "refractive_index_at_589_nm": 1.75, "birefringence_at_long_wavelengths": 0.003, "birefringence_at_589_nm": 0.003, "abbe_number": 36, "onset_of_direct_absorption_at_1_per_μm_eV": 5.64, "onset_above_band_gap_eV": 0.09, "onset_of_direct_absorption_at_10_per_μm_eV": 5.77, "direct_absorption_at_589_nm_per_μm": 0, "efficiency_of_an_ideal_solar_cell_0.5_μm_thick_by_direct_absorption_percent": 0.0}, "structure": {"cell": {"a": 6.922, "b": 7.035, "c": 12.066, "beta": 124.83}, "sites": [["K", "4e", 0.237, 0.0483, 0.7494], ["Li", "2a", 0, 0, 0], ["Sc", "2d", 0.5, 0, 0.5], ["Cl", "4e", 0.179, 0.2048, 0.4679], ["Cl", "4e", 0.2665, 0.7118, 0.4699], ["Cl", "4e", 0.3146, 0.0057, 0.2532]], "relaxed_in": "r²SCAN+rVV10", "starting_structure": "a calculated one from the Alexandria database"}, "ground_state": {"method": "r²SCAN+rVV10", "program": "dft", "energy_above_hull_meV_per_atom": 0, "magnetic_order": "none"}, "notes_on_the_results": {"notes": ["Every transition is moved up by 1.15 eV, which makes the least direct gap 5.54 eV, as in HSE06. That is also its band gap.", "The transition across r²SCAN+rVV10's least direct gap, at Γ, is forbidden or nearly so: its Kane energy 2|p|²/m is under 0.01 eV. The first transition at that point whose mean Kane energy is 1 eV or more lies 0.20 eV higher.", "The polarisations' onsets lie close together: their spread, from where one reaches 1 per μm to where all do, is 0.02 eV.", "Up to 13 eV, the mean ε₂, smoothed by 0.1 eV, has 5 peaks, of which the lowest in energy and the most prominent are 4.1 at 6.0 eV, 2.9 at 7.4 eV, 2.8 at 8.6 eV and 4.0 at 10.4 eV.", "The remaining notes are on the crystal's structure and ground state.", "Learned potentials relaxed some other structures of this formula and put them higher, and DFT didn't calculate them, so one may still be lower."]}, "run_times": {"this_property": ["HSE06 single point with band energies (20 atoms, 12 k-points, bands at 7 k-points): 37 s on 16 vCPUs (Intel Xeon).", "r²SCAN+rVV10 single point with independent-particle optics (20 atoms, 36 k-points, 18-point k-mesh for the optics, 173 bands, k·p interpolation between the k-points): 41 s on 16 vCPUs (Intel Xeon).", "r²SCAN+rVV10 single point with independent-particle optics (20 atoms, 36 k-points, 1 k-point for the optics, 55 empty bands): 29 s on 16 vCPUs (Intel Xeon).", "Together these used 29 vCPU-minutes."]}}